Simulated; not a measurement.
{"step": "CH2CHCHC* → CHCHCHC* + H*", "face": "CsCl-type RuSi(110)", "about": "Part of a network of reactions for the thermal atomic layer deposition of RuSi on itself. The slab was cut from the crystal at rev-vdW-DF2's lattice (a = 2.931 Å), and is 6.3 Å thick, with its lowest 50% of atoms held and Ru and Si outermost. In rev-vdW-DF2 it had the lowest surface energy of 8 endings of 5 low-index faces that aren't polar, each in its smallest cell, at chemical potentials midway between those of the film's equilibria with its two neighbouring solids. In rev-vdW-DF2's tests of this slab with Cl, CO and an adatom, a finer k-mesh than the energies' moved an energy of adsorption by up to 0.03 eV (1.5%), a wider cell (where the site was the same) by 0.02 eV (1.1%), and more held layers by 0.04 eV (2.2%), where the percentages are of those energies' mean size. The film is taken to be this form of the crystal, though it may grow in another, or be amorphous.", "method": "Plane-wave PAW DFT in our DFT code. rev-vdW-DF2 made the structures and vibrations, from starts that learned potentials proposed, and r²SCAN+rVV10, optB88-vdW and RPBE are single points on those structures. optB88-vdW is close kin to rev-vdW-DF2, so their agreement shows little, and RPBE has no dispersion, so it binds large fragments too weakly. A star marks what is adsorbed. Each fragment is alone in its cell on a clean face, where a film that grows is crowded and rough. Energies are electronic, with no zero-point energy unless they say so. The slab is Ru32Si32, with its lowest 32 atoms held, in a cell of 0.97 nm² by 22.5 Å, with a dipole correction. Its k-mesh is 2×2 shifted for structures and 3×3 for energies, which are extrapolated from a Gaussian smearing of 0.2 eV. Each energy had a search for lower electronic states. rev-vdW-DF2's also tested for a magnet, and the other methods have spin only where it found one. Wavenumbers are with the slab held still, so by the reduced mass the stretch of a bond to one of its atoms is too low, by up to about half where that atom is much the lighter. Reactants and products are each at their lowest found, and apart, from runs that aren't among those timed here. Atoms count as bonded within 1.22 times the sum of their covalent radii plus 0.1 Å, and hollows of different stacking aren't told apart.", "search": "The learned potential PET-MAD began 18 scans and 40 guesses with the bonds half made, and refined the lowest, which it also tried at 24 other places. Another learned potential climbed from 32 copies of the lowest tops. DFT tried 2 of the lowest paths, and a lower one may exist. Moves between sites and conformers are taken to be faster than the step. One calculator jumped between all these structures, which is the likely cause of any warning on its trajectory's energy.", "known_errors": ["Against 15 barriers of small molecules on Ru, Rh, Ir and NiAl, derived from measurements (three are those of functionals that match molecular beams, one of them RPBE), the mean absolute error was 0.41 eV (46% of the mean size) in rev-vdW-DF2, 0.50 (55%) in r²SCAN+rVV10, 0.35 (39%) in optB88-vdW and 0.16 (18%) in RPBE. On average rev-vdW-DF2 put the 7 from the gas 0.56 eV (77%) too low, the 5 splittings on the surface 0.29 eV (31%) too low and the 3 recombinations 0.28 eV (22%) too high. In rev-vdW-DF2, 29 differences between them of over 0.2 eV (0.87 on average) were 58% off, and 86% had the right sign. So rev-vdW-DF2 missed our pass mark (0.2 eV and 25%, with differences under 50% off and 85% right in sign). RPBE met it. Trends between faces are barely tested. No measured case had a halogen, a precursor or a large ligand, or was on Mo or a silicide.", "A random 162 steps were searched again on PET-MAD alone, about three times as hard and from another seed. In rev-vdW-DF2 its top was over 0.1 eV lower (about 14% of a typical barrier) in 24, and that much higher in 11. Only 10 of the lower ones were converged saddles that lead to the products, and those were at most 0.5 eV lower.", "As a test of the program alone, VASP made r²SCAN+rVV10 single points on the same structures for 1099 steps of smaller fragments without spin. Its barriers differed from our DFT code's by a mean 0.004 eV (0.6% of their mean size), and by at most 0.03."], "outcome": "The top is a saddle that was converged on DFT's forces, with a negative curvature along its mode. DFT relaxations from its two sides gave the structures before and after it. Those could stop at 0.05 eV/Å, so either may be a shelf and no true minimum.", "top_above_the_reactants_eV": {"rev-vdW-DF2": 0.85, "r²SCAN+rVV10": 0.88, "optB88-vdW": 1.01, "RPBE": 0.98, "range": "0.16 eV, 17% of their mean size (0.16 eV without RPBE)"}, "reaction_energy_eV": {"rev-vdW-DF2": 0.41, "r²SCAN+rVV10": 0.37, "optB88-vdW": 0.56, "RPBE": 0.64, "range": "0.27 eV, 55% of their mean size (0.19 eV without RPBE)", "signs": "agree"}, "rates": {"about": "By transition-state theory, at kT/h over the highest in free energy of the top and the two sides, with no tunnelling, diffusion or count of equivalent paths. Where two fragments meet, a constant is per site, and is to be multiplied by both coverages. The adsorbate's atoms vibrate harmonically on a rigid slab, with imaginary modes and those under 50 cm⁻¹ raised to that, which understates the entropy of what is loosely bound.", "°C": [200, 300, 400], "forward": {"rev-vdW-DF2_zero_point_change_to_the_top_eV": -0.16, "rev-vdW-DF2_prefactor_over_the_top_at_300_°C_per_s": "1.1e+13", "log10_rate_constant_per_s": {"rev-vdW-DF2": [5.6, 6.9, 7.9], "r²SCAN+rVV10": [5.2, 6.7, 7.7], "optB88-vdW": [3.8, 5.5, 6.7], "RPBE": [4.1, 5.8, 6.9], "range": [1.8, 1.4, 1.2], "range_without_RPBE": [1.8, 1.4, 1.2]}}, "backward": {"rev-vdW-DF2_zero_point_change_to_the_top_eV": -0.01, "rev-vdW-DF2_prefactor_over_the_top_at_300_°C_per_s": "8.7e+12", "log10_rate_constant_per_s": {"rev-vdW-DF2": [8.3, 9.1, 9.7], "r²SCAN+rVV10": [7.5, 8.5, 9.2], "optB88-vdW": [8.1, 9.0, 9.6], "RPBE": [9.3, 9.9, 10.4], "range": [1.8, 1.4, 1.2], "range_without_RPBE": [0.8, 0.6, 0.5]}}}, "in_rev-vdW-DF2": {"apart": {"CH2CHCHC*": "C to 2 Ru and 1 Si; C to 1 Ru (×2); C to 1 Si", "CHCHCHC*": "C to 2 Ru and 1 Si; C to 1 Ru (×2); C to 1 Ru and 1 Si", "H*": "H to 1 Ru"}, "along_the_path": {"before": {"eV_against_the_top_on_the_structures_mesh": -0.69, "parting_C6–H7_Å": 1.09, "bonded": "C to 2 Ru and 1 Si; C to 1 Ru"}, "top": {"eV_against_the_top_on_the_structures_mesh": 0.0, "parting_C6–H7_Å": 1.64, "bonded": "C to 2 Ru and 1 Si; C to 1 Ru; C to 1 Ru and 1 Si; H to 1 Ru"}, "after": {"eV_against_the_top_on_the_structures_mesh": -0.23, "parting_C6–H7_Å": 2.41, "bonded": "C to 2 Ru and 1 Si; C to 1 Ru; C to 1 Ru and 1 Si; H to 1 Ru"}}, "at_the_top": {"bonds_to_the_slab_Å": {"C1–Si(s)": [1.81], "C1–Ru(s)": [2.07, 2.15], "C2–Ru(s)": [2.37], "C6–Si(s)": [2.14], "C6–Ru(s)": [2.21], "H7–Ru(s)": [1.65]}, "own_bonds_Å": {"C1–C2": 1.42, "C2–H3": 1.09, "C2–C4": 1.44, "C4–H5": 1.1, "C4–C6": 1.41, "C6–H8": 1.09}, "bader_charge_e": -1.52, "bader_charges_e": {"C1": -1.04, "C2": -0.07, "H3": 0.04, "C4": -0.02, "H5": 0.04, "C6": -0.49, "H7": -0.02, "H8": 0.04}, "work_function_eV": {"clean": 5.14, "with_it": 4.56}, "d_band_centre_of_the_bonded_atoms_when_clean_eV": -1.33, "largest_move_of_a_slab_atom_Å": 0.37, "wavenumbers_cm-1": "776i 167 199 252 323 405 440 473 520 630 752 795 854 948 969 1193 1218 1254 1361 1418 1855 3008 3025 3041", "structure_Å": "C1 0.00 0.00 1.00; C2 -0.40 -0.89 2.03; H3 0.33 -1.29 2.73; C4 -1.78 -1.09 2.38; H5 -1.94 -1.73 3.26; C6 -2.97 -0.71 1.73; H7 -3.43 0.86 1.66; H8 -3.86 -1.06 2.25; Si(s) -1.15 0.85 -0.11; Ru(s) 0.01 -1.86 -0.09; Ru(s) 1.69 0.50 -0.09; Si(s) -2.61 -1.87 -0.03; Ru(s) -3.54 0.60 0.04"}}, "run_times": ["a search for a fragment's poses with the learned potential PET-MAD (72 atoms): 432 s on 16 vCPUs (AMD EPYC).", "a search for a step's saddles with the learned potential PET-MAD (72 atoms): 531 s on 16 vCPUs (AMD EPYC).", "rev-vdW-DF2 search for a saddle and its ends in our DFT code, with the learned potential PET-MAD choosing the steps (72 atoms): 654 s on 16 vCPUs (Intel Xeon).", "rev-vdW-DF2 relaxation of a slab in our DFT code (64 atoms): 22 s on 16 vCPUs (AMD EPYC).", "rev-vdW-DF2 single point on a slab in our DFT code, with a search for lower electronic states, 3 runs (64 to 72 atoms): 13 to 236 s each on 16 vCPUs (AMD EPYC, Intel Xeon).", "r²SCAN+rVV10 single point on a slab in our DFT code, with a search for lower electronic states, 2 runs (64 to 72 atoms): 57 to 68 s each on 16 vCPUs (AMD EPYC).", "optB88-vdW single point on a slab in our DFT code, with a search for lower electronic states, 2 runs (64 to 72 atoms): 25 to 34 s each on 16 vCPUs (AMD EPYC).", "RPBE single point on a slab in our DFT code, with a search for lower electronic states, 2 runs (64 to 72 atoms): 15 to 20 s each on 16 vCPUs (AMD EPYC).", "searches for saddles and their ends with a learned potential, and not DFT (72 atoms): 6 s on one shared H100.", "rev-vdW-DF2 force constants of an adsorbate by finite differences in our DFT code, 2 runs (72 atoms): 183 to 217 s each on 16 vCPUs (AMD EPYC)."]}